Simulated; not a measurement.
{"title": "Diffusion of Hf through Ti₃SiC₂, by Si vacancies", "series": ["Guests in Ti₃SiC₂, on the Si site", "Hf in conducting carbides, on a non-metal's site"], "method": "Plane-wave PAW DFT in our DFT code, in a neutral periodic cell of the ideal crystal, of fixed size, at 0 K, with no zero-point energy or spin–orbit coupling. The learned potential PET-OMat-S 1.0 proposed starting structures, and gives none of the values. r²SCAN relaxed them with quicker settings: a 2×2×2 k-mesh, a smearing of 0.2 eV, coarser grids, larger cores for a host's late metals, and plane waves that fade out around 390 eV. r²SCAN's energies are single points at those structures, on a 6×6×4 mesh (interpolated from a coarser one) with that cutoff at 390 eV and a search for lower electronic and magnetic states, and are extrapolated from a smearing of 0.1 eV to none. PBEsol, RPBE and optB86b-vdW gave single points on the coarse mesh, with spin only where r²SCAN has moments and with those structures stretched to each one's own lattice, and take r²SCAN's correction for the mesh.", "search": "The potential found 4 forms and tried 40 paths between them. r²SCAN then made 5 relaxations, screened the saddles that could matter by single points, and made 5 climbing-image elastic bands, from bent starts. No saddle's vibrations were calculated. The search allows one vacancy, within 6.1 Å of the guest, and at most one host atom on a wrong site, so it leaves out clusters of vacancies. This is diffusion through the perfect lattice, while in a real film grain boundaries are often much faster.", "definitions": "The migration barrier is the highest saddle of the lowest path found on which the guest can travel without end, over the defect's lowest form. The pair has to travel as a whole, so the vacancy must also get round the guest, or leave it and come back. A binding energy is positive where the two attract. The activation energies are the highest saddle over the lone guest on its site, with and without the cost of making the vacancy, and hold at low temperature while few guests are paired. But where a vacancy costs less than the binding energy, most guests on these sites are paired in equilibrium, so the one with equilibrium vacancies counts from the pair, and equals the migration barrier. Clusters aren't allowed for. A guest that prefers another sort of site has to pay that difference too. A removed host atom joins its own pure element (hexagonal close-packed Ti; diamond-cubic Si; diamond), so energies for different sites aren't for one equilibrium. A relaxation volume is by how much the defect would swell the crystal at a fixed shape (which the bulk modulus also assumes), and directions are on the conventional cell's three axes.", "known_errors": "Against measurements, the main method's activation energies with equilibrium vacancies, taken at a pure element's chemical potential or midway between the two and not at these records' narrower limits, were 51% off on average (2.25 eV, and at worst 101% too high, for Mo in MoSi₂) for 10 cases in TiC, ZrC, NbC, NiAl, MoSi₂, TiSi₂, CoSi₂ and TiN, and 9 were too high. That misses our mark for the values. The other functionals erred alike. The cell's size and the search's limits explain a part. The rest, which wasn't tested, is probably that real samples are off stoichiometry, and diffuse by clusters of defects or along boundaries. So diffusion in a real film may be many decades faster. The barrier wasn't checked apart from the other terms. In tests, a final mesh 1.6 times as dense moved 9 barriers by 0.01 eV on average (0.4% of their size, and 0.03 eV at most), and 21 vacancies' formation energies by 0.03 eV on average (1.4% of their size, and 0.13 eV at most). Cells of twice the size moved 14 barriers by 0.09 eV on average (3.0% of their size, and 0.39 eV at most), and 12 vacancies' formation energies by 0.07 eV on average (2.3% of their size, and 0.29 eV at most). VASP in our DFT code's place moved 7 barriers by 0.01 eV on average (0.3% of their size, and 0.02 eV at most), and 4 vacancies' formation energies by 0.01 eV on average (0.3% of their size, and 0.02 eV at most). The search can miss a lower path or form. Of 53 routes that a test searched again, twice as hard and with other potentials, 4 ended with a saddle or a resting form over 0.1 eV lower, and 2 with one that much higher, by up to 23% of the barrier. Binding energies are less sure in proportion. The denser mesh moved 7 of them by 0.03 eV on average (9% of their size, and 0.06 eV at most), and the larger cells moved 10 by 0.04 eV (10%, and 0.14 eV at most).", "host": {"name": "Ti₃SiC₂", "structure": "layered MAX phase", "space_group": "P6_3/mmc (194)", "r²SCAN lattice constants, Å": [3.067, 3.067, 17.681], "r²SCAN bulk modulus, GPa": 193, "supercell": "192 sites, at least 12.27 Å from their images", "formation energy, eV per atom": {"r²SCAN": -0.97, "PBEsol": -0.93, "RPBE": -0.86, "optB86b-vdW": -0.93}, "r²SCAN mean Bader charges, e": {"Ti": 1.62, "Si": -1.04, "C": -1.92}}, "values": {"migration barrier, eV": {"r²SCAN": 1.1, "PBEsol": 1.0, "RPBE": 1.0, "optB86b-vdW": 0.97}, "vacancy's formation energy, eV": {"against pure Si": {"r²SCAN": 2.04, "PBEsol": 2.48, "RPBE": 1.96, "optB86b-vdW": 2.3}}, "activation energy with equilibrium vacancies, eV": {"against pure Si": {"r²SCAN": 3.21, "PBEsol": 3.53, "RPBE": 3.01, "optB86b-vdW": 3.34}}, "binding energy of the lowest pair, eV": {"r²SCAN": -0.07, "PBEsol": -0.05, "RPBE": -0.05, "optB86b-vdW": -0.07}, "activation energy at a fixed concentration of vacancies, eV": {"r²SCAN": 1.17, "PBEsol": 1.05, "RPBE": 1.05, "optB86b-vdW": 1.04}, "r²SCAN binding energy of a pair 5.31 Å apart, eV": -0.07, "the path's highest hop that moves the guest": {"in which": "the guest moves 3.05 Å", "its top over the lowest pair, eV": {"r²SCAN": 1.1, "PBEsol": 1.0, "RPBE": 1.0, "optB86b-vdW": 0.97}}, "directions": "That barrier is for travel within the (0 0 1) plane or any equivalent. No way in all three dimensions was established. A vacancy that goes further than 6.1 Å from the guest wasn't tried, and might open more directions at that barrier.", "agreement": "r²SCAN, PBEsol, RPBE and optB86b-vdW put the migration barrier from 0.97 to 1.10 eV, a spread of 12% of r²SCAN's value."}, "rates": {"about": "Each is log₁₀ of a rate in s⁻¹, as ν exp(−E/kT) with that functional's energy. ν is 1.7 THz, the frequency in a sine-shaped well of the limiting hop's r²SCAN height, length and mass. That leaves out the entropy and the number of equivalent hops, which can add two or more decades, and an error of 0.1 eV is 0.75 decades at 400 °C.", "one pair's passages over the highest saddle": {"100 °C": {"r²SCAN": -2.6, "PBEsol": -1.2, "RPBE": -1.3, "optB86b-vdW": -0.9}, "400 °C": {"r²SCAN": 4.0, "PBEsol": 4.8, "RPBE": 4.7, "optB86b-vdW": 5.0}, "800 °C": {"r²SCAN": 7.1, "PBEsol": 7.6, "RPBE": 7.5, "optB86b-vdW": 7.7}}}, "the lowest form, in r²SCAN": {"form": "The guest is on a site of Si, 0.07 Å from its centre. Empty site: Si (5.4 Å from the guest).", "guest's nearest atoms' distances, Å": {"Ti": [2.74, 2.74, 2.79, 2.79, 2.81, 2.81], "Si": [2.93, 2.94, 2.95, 2.96, 2.98, 2.98]}, "guest's Bader charge, e": 0.36, "guest's Bader volume, Å³": 18.3, "guest's moment, μB": 0.16, "relaxation volume, Å³": 7.5, "atoms around the guest (x y z from it, Å)": "Ti 1.49 0.88 2.13; Ti 1.49 0.88 -2.13; Ti -0.07 -1.81 2.13; Ti -0.07 -1.81 -2.13; Ti -1.62 0.88 2.13; Ti -1.61 0.88 -2.13; Si 2.93 0.05 0.00; Si 1.48 2.54 0.00; Si 1.33 -2.63 0.00; Si -1.56 -2.52 0.00; Si -2.98 -0.06 0.00; Si -1.61 2.50 0.00"}, "the highest saddle, in r²SCAN": {"on a hop in which": "the guest moves 3.05 Å", "guest's nearest atoms' distances, Å": {"Ti": [2.53, 2.53, 2.94, 2.94, 2.95, 2.95], "Si": [2.62, 2.72], "C": [3.25, 3.25]}, "guest's Bader charge, e": 0.04, "guest's Bader volume, Å³": 23.5, "guest's moment, μB": 0.0, "relaxation volume, Å³": 7.7, "atoms around the guest (x y z from it, Å)": "Ti -1.08 -0.64 2.20; Ti -1.08 -0.64 -2.20; Si 2.28 1.30 0.00; Si -2.35 -1.38 0.00; Ti 0.55 2.03 2.05; Ti 0.55 2.03 -2.05; Ti 2.05 -0.56 2.05; Ti 2.05 -0.56 -2.05; C 0.52 0.28 3.20; C 0.52 0.28 -3.20"}, "path": {"about": "Energies here are r²SCAN's with the quicker settings, over form A, which is the lowest with the final ones. These hops can be repeated without end, and each round advances the guest by 2.66 Å along [1 2 0] on average.", "forms": {"A": {"energy, eV": 0.0, "form": "The guest is on a site of Si, 0.07 Å from its centre. Empty site: Si (5.4 Å from the guest)."}, "B": {"energy, eV": 0.11, "form": "The guest is on a site of Si, 0.04 Å from its centre. Empty site: Si (3.1 Å from the guest)."}}, "hops": [{"from": "A", "to": "B", "in which": "an atom of Si moves 3.04 Å", "top, eV": 0.81}, {"from": "B", "to": "B", "in which": "the guest moves 3.05 Å", "top, eV": 1.1}, {"from": "B", "to": "B", "in which": "an atom of Si moves 2.59 Å", "top, eV": 0.3}, {"from": "B", "to": "A", "in which": "an atom of Si moves 3.04 Å", "top, eV": 0.81}]}, "run_times": ["r²SCAN relaxation of the perfect supercell, in our DFT code (192 atoms): 189 s on 16 vCPUs (AMD EPYC).", "r²SCAN single points at the full cutoff, on the fine mesh with a search for lower electronic states, and on the coarse mesh, in our DFT code, 2 runs (191 to 192 atoms): 1,131 to 1,144 s each on 32 vCPUs (AMD EPYC, Intel Xeon).", "single points in PBEsol, RPBE, optB86b-vdW, in our DFT code, 2 runs (191 to 192 atoms): 349 to 435 s each on 8 vCPUs (AMD EPYC, Intel Xeon).", "relaxations of a reference crystal or molecule in each functional, in our DFT code, 10 runs (2 to 12 atoms): 4 to 38 s each on 8 vCPUs (AMD EPYC).", "a search for forms and paths with the learned potential PET-OMat-S 1.0, which only proposes structures (191 atoms): 552 s on 8 vCPUs (Intel Xeon).", "a stretch of the search for the lowest path, which is many r²SCAN relaxations and elastic bands, in our DFT code (191 atoms): 176 s on one H100.", "r²SCAN single points at the full cutoff, on the fine mesh with a search for lower electronic states, and on the coarse mesh, in our DFT code, 5 runs (191 to 192 atoms): 65 to 133 s each on one H100.", "single points in PBEsol, RPBE, optB86b-vdW, in our DFT code, 2 runs (191 to 192 atoms): 38 to 113 s each on one H100.", "a search for single sites' forms with the learned potential PET-OMat-S 1.0, which only proposes structures, 2 runs (191 to 192 atoms): 93 to 1,335 s each on 4 vCPUs (AMD EPYC, Intel Xeon).", "r²SCAN relaxations of one site, in our DFT code, 2 runs (191 to 192 atoms): 210 to 226 s each on 8 vCPUs (AMD EPYC, AMD EPYC 9755)."]}